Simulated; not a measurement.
{"title": "The residual resistivity of Al (fcc) with B between the sites, 5.8 for each 100 of all its sites", "composition, at.%": {"Al": 94.5, "B": 5.5}, "the perfect crystal": "Al (fcc), Fm-3m (225)", "series": ["The residual resistivity of Al (fcc) with B between the sites", "The residual resistivity of Al (fcc) with defects, about 6 for each 100 of all the crystal's sites", "The residual resistivity of conductors with B between the sites, about 6 for each 100 of all the crystal's sites"], "method": "The Kubo–Greenwood formula, summed by our own script on the levels and velocities of plane-wave PAW DFT in VASP 6.6.1, in r²SCAN, PBEsol and LDA, all on structures that PBEsol relaxed at 520 eV on 2×2×2 k-points. Each method has one self-consistent run on each cell, on 8 other inequivalent k-points, at 400 eV, with a Gaussian smearing of 0.1 eV and the PBE PAW datasets B and Al. The runs have no spin, and no moments were tried. A periodic cell conducts perfectly by itself, so each one's conductivity, as a mean over directions, was summed with an added scattering rate η of 0.1 to 0.5 eV (a Lorentzian's half width), and fitted to 1/(ρ + aη) + cη. The result is the cells' mean ρ, and the extrapolation is our own. The atoms are at rest, so it leaves out phonons, as well as grain boundaries, surfaces, spin–orbit coupling and localisation beyond the cell.", "structures found by": "Three supercells of different shapes each had 208 Al sites. In each, 12 B atoms were put at random, but at least 2.45 Å apart, on images of one place. That place is the lowest that the learned potential PET-MAD found for a lone one, by relaxing it from 3 holes and points between neighbours. Each cell was shaken and relaxed on PET-MAD, and PBEsol then relaxed its atoms and its cell. The disorder is frozen in, and wasn't annealed. We didn't calculate whether the crystal would hold so much, or would hold it in this form, so a real film may instead have other defects, clusters or a second phase.", "our tests": "We compared about 680 of our results with about 3 defects for each 100 sites, in PBEsol, with the dilute limit by another method and program, which they needn't match exactly. In hosts with ample carriers, about 530 defects with no spin gave a median of 0.99 times that limit, with four fifths between 0.78 and 1.22 times, and all between 0.3 and 2.5. Another 70 weak scatterers, whose limit is under 5 µΩ·cm, gave 0.8 to 2.3 times, and 34 that were run with spin 0.2 to 1.9. In semimetals and other hosts with few carriers, 46 gave 0.1 to 3.3 times. That leaves out the cases that we call unresolved and ten whose guests lay in another place, and no larger amount was compared. The functionals share these errors, so their spread is no bound on them.", "lab check": "This method narrowly passed its lab check on crystals. r²SCAN (or PBEsol, for three with moments) was off by a factor of 1.32 on average, where our limit for passing is 1.35, against the measured residual resistivities of 21 crystals with 2 to 26% of vacancies or solutes. It gave 0.6 to 1.3 times the measured value, but 3.5 times for one nitride whose perfect crystal is unstable. It put in the right order all ten pairs that differ only in amount, and whose measured values differ by over 20%. None had interstitials or exchanged atoms, and none was of NiAl, TiN, Ru, Mo, Rh or Ir.", "results": {"r²SCAN": {"the residual resistivity, in µΩ·cm": 15.7, "the same from each cell alone, µΩ·cm": [14.4, 16.5, 16.4], "the same from η of 0.2 to 0.6 eV, µΩ·cm": 16.2, "the same for the perfect crystal, which should give zero, µΩ·cm": 0.0, "states at the Fermi level, per eV and atom": 0.37, "the perfect crystal's states there": 0.41}, "PBEsol": {"the residual resistivity, in µΩ·cm": 14.1, "the same from each cell alone, µΩ·cm": [13.6, 14.3, 14.4], "the same from η of 0.2 to 0.6 eV, µΩ·cm": 14.5, "the same for the perfect crystal, which should give zero, µΩ·cm": 0.1, "states at the Fermi level, per eV and atom": 0.39, "the perfect crystal's states there": 0.43}, "LDA": {"the residual resistivity, in µΩ·cm": 13.8, "the same from each cell alone, µΩ·cm": [13.5, 13.9, 14.0], "the same from η of 0.2 to 0.6 eV, µΩ·cm": 14.2, "the same for the perfect crystal, which should give zero, µΩ·cm": 0.1, "states at the Fermi level, per eV and atom": 0.39, "the perfect crystal's states there": 0.42}}, "the methods' range, as % of their mean": 13, "the resistivity over the number of defects for each 100 of all the sites, µΩ·cm": {"r²SCAN": 2.7, "PBEsol": 2.4, "LDA": 2.4}, "each element's rough share of the states at the Fermi level within the atoms' spheres, in r²SCAN, %": {"Al": 90, "B": 10}, "the relaxed cells, in PBEsol": {"density, g/cm³": 2.73, "the perfect crystal's density, g/cm³": 2.76, "swelling over the perfect crystal with as many sites, % by volume (unsure by 0.5 points or more)": 3.5, "a guest's mean number of host atoms within 1.25 times its distance from the second nearest": {"Al": 6.0}, "the largest principal strain of any cell against the perfect crystal, at equal volumes, % (unsure by up to 2 points)": 0.6, "rms move of the atoms from their sites, Å": 0.09, "shortest and typical distance from an atom of the first element to the nearest of the second, Å": {"B–B": [3.09, 4.0], "B–Al": [2.09, 2.11], "Al–Al": [2.66, 2.78]}}, "the first cell": {"vectors, Å": [[4.023, -10.093, 10.152], [4.086, -8.133, -12.267], [14.227, 6.094, -0.021]], "atoms, Å": [["B", 10.05, -6.19, 2.0], ["B", 10.15, 0.17, -0.03], ["B", 10.19, -8.02, -8.26], ["B", 5.96, -12.18, -4.01], ["B", 6.12, -4.04, -8.19], ["B", 10.15, -4.04, -0.25], ["B", 8.2, -12.23, -6.28], ["B", 6.02, -8.18, -0.05], ["B", 12.3, -6.12, 4.16], ["B", 4.05, -3.99, -2.07], ["B", 16.26, -12.13, -2.11], ["B", 16.28, -3.95, 6.12], ["Al", 18.31, -4.04, -10.23], ["Al", 18.31, -6.08, -8.2], ["Al", 18.21, -8.11, -6.2], ["Al", 16.2, -12.08, -4.25], ["Al", 18.24, -10.04, -4.13], ["Al", 20.27, -8.22, -4.09], ["Al", 16.21, -14.27, -2.16], ["Al", 18.4, -12.13, -2.08], ["Al", 20.29, -10.08, -2.07], ["Al", 12.21, -5.99, -10.24], ["Al", 14.29, -4.06, -10.17], ["Al", 16.3, -2.04, -10.2], ["Al", 6.12, -2.05, 3.97], ["Al", 12.33, -8.11, -8.21], ["Al", 14.23, -6.05, -8.21], ["Al", 16.27, -4.05, -8.2], ["Al", 10.33, -12.14, -6.22], ["Al", 12.26, -10.14, -6.19], ["Al", 14.25, -8.08, -6.18], ["Al", 16.25, -6.06, -6.21], ["Al", 18.26, -4.02, -6.19], ["Al", 10.19, -14.21, -4.1], ["Al", 12.18, -12.15, -4.16], ["Al", 14.17, -10.07, -4.17], ["Al", 16.22, -8.1, -4.15], ["Al", 18.06, -6.06, -4.11], ["Al", 10.13, -16.22, -2.11], ["Al", 12.19, -14.17, -2.13], ["Al", 14.1, -12.13, -2.14], ["Al", 16.21, -9.98, -2.08], ["Al", 18.23, -8.13, -2.04], ["Al", 16.25, -12.13, 0.05], ["Al", 18.3, -10.08, -0.02], ["Al", 20.3, -8.09, -0.05], ["Al", 6.13, -8.11, -10.24], ["Al", 8.14, -6.07, -10.31], ["Al", 10.17, -4.07, -10.23], ["Al", 6.07, -10.12, -8.22], ["Al", 8.04, -8.12, -8.19], ["Al", 10.2, -5.91, -8.17], ["Al", 12.23, -4.05, -8.18], ["Al", 14.27, -2.02, -8.18], ["Al", 16.28, -0.02, -8.18], ["Al", 6.04, -12.19, -6.19], ["Al", 8.11, -10.08, -6.17], ["Al", 10.17, -8.13, -6.1], ["Al", 12.25, -6.04, -6.13], ["Al", 14.25, -4.04, -6.18], ["Al", 16.27, -2.02, -6.17], ["Al", 8.14, -12.19, -4.1], ["Al", 10.19, -10.12, -4.14], ["Al", 12.21, -8.09, -4.15], ["Al", 14.25, -6.07, -4.13], ["Al", 16.22, -4.01, -4.14], ["Al", 8.12, -14.2, -2.04], ["Al", 10.15, -12.15, -2.13], ["Al", 12.17, -10.11, -2.12], ["Al", 14.19, -8.09, -2.1], ["Al", 16.21, -6.09, -2.06], ["Al", 18.16, -4.03, -2.08], ["Al", 8.07, -16.22, -0.08], ["Al", 10.16, -14.16, -0.19], ["Al", 12.23, -12.1, -0.08], ["Al", 14.18, -10.09, -0.02], ["Al", 16.22, -8.08, -0.04], ["Al", 18.21, -6.07, -0.05], ["Al", 14.22, -12.12, 1.98], ["Al", 16.25, -10.1, 1.98], ["Al", 18.26, -8.08, 1.97], ["Al", 4.08, -8.12, -8.18], ["Al", 6.1, -6.19, -8.18], ["Al", 8.26, -4.02, -8.17], ["Al", 6.07, -8.13, -6.13], ["Al", 8.14, -6.09, -6.09], ["Al", 10.19, -4.03, -6.12], ["Al", 12.22, -2.03, -6.16], ["Al", 14.25, -0.01, -6.16], ["Al", 6.05, -10.04, -4.1], ["Al", 8.12, -8.14, -4.13], ["Al", 10.18, -6.1, -4.15], ["Al", 12.24, -4.05, -4.14], ["Al", 14.22, -2.02, -4.14], ["Al", 16.23, -0.03, -4.14], ["Al", 6.04, -12.17, -1.9], ["Al", 8.19, -10.14, -2.13], ["Al", 10.17, -8.11, -2.16], ["Al", 12.22, -6.1, -2.14], ["Al", 14.22, -4.06, -2.09], ["Al", 16.2, -2.02, -2.1], ["Al", 8.12, -12.1, -0.08], ["Al", 10.17, -10.15, -0.12], ["Al", 12.19, -8.14, -0.1], ["Al", 14.17, -6.09, -0.04], ["Al", 16.2, -4.07, -0.05], ["Al", 7.99, -14.16, 2.0], ["Al", 10.15, -11.99, 1.98], ["Al", 12.21, -10.12, 1.97], ["Al", 14.23, -8.12, 1.96], ["Al", 16.22, -6.07, 1.96], ["Al", 18.21, -4.08, 2.02], ["Al", 14.24, -10.1, 4.01], ["Al", 16.26, -8.1, 4.0], ["Al", 18.27, -6.09, 3.99], ["Al", 4.04, -6.14, -6.12], ["Al", 6.11, -4.04, -6.04], ["Al", 8.18, -1.97, -6.11], ["Al", 4.02, -8.13, -4.12], ["Al", 6.1, -6.14, -4.17], ["Al", 8.13, -4.05, -4.16], ["Al", 10.19, -2.0, -4.14], ["Al", 12.23, 0.02, -4.13], ["Al", 14.25, 2.02, -4.11], ["Al", 6.06, -8.11, -2.19], ["Al", 8.11, -6.12, -2.19], ["Al", 10.18, -4.03, -2.34], ["Al", 12.26, -2.0, -2.14], ["Al", 14.23, 0.01, -2.1], ["Al", 6.04, -10.29, 0.0], ["Al", 8.17, -8.19, -0.12], ["Al", 10.11, -6.18, -0.15], ["Al", 12.29, -4.02, -0.08], ["Al", 14.23, -2.02, -0.05], ["Al", 16.19, 0.01, -0.02], ["Al", 6.05, -12.16, 2.01], ["Al", 8.1, -10.17, 2.01], ["Al", 10.1, -8.31, 1.98], ["Al", 12.22, -6.12, 1.99], ["Al", 14.21, -4.01, 1.97], ["Al", 16.24, -2.0, 2.0], ["Al", 8.04, -12.1, 4.05], ["Al", 10.11, -10.1, 4.05], ["Al", 12.21, -8.25, 4.05], ["Al", 14.4, -6.09, 4.01], ["Al", 16.23, -4.0, 3.96], ["Al", 14.25, -8.09, 6.11], ["Al", 16.26, -6.12, 6.06], ["Al", 4.18, -10.06, 6.06], ["Al", 16.24, 2.0, -6.14], ["Al", 4.04, -4.07, -4.23], ["Al", 6.12, -1.98, -4.14], ["Al", 8.12, 0.0, -4.07], ["Al", 4.0, -6.15, -2.11], ["Al", 6.19, -4.08, -2.14], ["Al", 8.04, -2.0, -2.13], ["Al", 10.19, -0.01, -2.18], ["Al", 12.27, 2.07, -2.07], ["Al", 14.28, 4.07, -2.03], ["Al", 3.88, -8.1, -0.03], ["Al", 6.11, -6.02, -0.04], ["Al", 8.02, -4.0, -0.09], ["Al", 10.18, -1.94, -0.05], ["Al", 12.31, 0.01, -0.04], ["Al", 14.22, 2.06, 0.01], ["Al", 6.06, -8.11, 2.1], ["Al", 7.95, -6.04, 2.01], ["Al", 10.15, -4.02, 1.95], ["Al", 12.23, -2.03, 2.03], ["Al", 14.21, 0.03, 2.01], ["Al", 6.05, -10.12, 4.0], ["Al", 8.07, -8.13, 4.07], ["Al", 10.12, -6.11, 4.15], ["Al", 12.2, -3.97, 4.07], ["Al", 14.17, -1.97, 4.01], ["Al", 16.21, 0.01, 3.98], ["Al", 6.0, -12.12, 6.04], ["Al", 8.08, -10.12, 6.05], ["Al", 10.09, -8.13, 6.11], ["Al", 12.21, -6.04, 6.27], ["Al", 14.14, -3.93, 6.13], ["Al", 16.2, -1.81, 6.06], ["Al", 12.15, -8.07, 8.07], ["Al", 14.26, -6.08, 8.09], ["Al", 16.24, -3.97, 8.26], ["Al", 1.91, -4.05, -2.04], ["Al", 4.06, -1.86, -2.04], ["Al", 6.1, 0.01, -2.03], ["Al", 4.05, -4.06, 0.08], ["Al", 6.11, -2.0, 0.0], ["Al", 8.02, 0.03, -0.03], ["Al", 10.23, 2.28, 0.02], ["Al", 12.26, 4.08, 0.02], ["Al", 4.03, -6.07, 2.03], ["Al", 6.11, -4.02, 1.98], ["Al", 8.12, -2.06, 2.01], ["Al", 10.16, 0.01, 2.12], ["Al", 12.22, 2.07, 2.07], ["Al", 4.06, -8.06, 4.01], ["Al", 6.11, -6.06, 4.03], ["Al", 8.12, -4.02, 4.03], ["Al", 10.16, -2.06, 4.03], ["Al", 12.16, 0.02, 4.04], ["Al", 6.1, -8.06, 6.08], ["Al", 8.1, -6.07, 6.07], ["Al", 10.09, -4.01, 6.08], ["Al", 12.13, -1.96, 6.08], ["Al", 6.04, -10.08, 8.11], ["Al", 8.09, -8.08, 8.1], ["Al", 10.08, -6.06, 8.05], ["Al", 2.0, -1.98, 0.03], ["Al", 4.04, 0.03, 0.0], ["Al", 6.08, 2.08, -0.04], ["Al", 1.99, -4.03, 2.02], ["Al", 4.03, -1.99, 1.97], ["Al", 6.09, 0.04, 1.87], ["Al", 4.07, -4.01, 3.86], ["Al", 4.09, -6.21, 6.08], ["Al", 4.06, -8.01, 8.18], ["Al", 4.11, -8.12, -12.25]]}, "run_times": ["relaxations with the learned potential PET-MAD, and not DFT, 5 runs (59 to 220 atoms): 29 to 49 s each on 4 vCPUs (AMD EPYC, Intel Xeon).", "PBEsol relaxation, in VASP, 4 runs (208 to 220 atoms): 620 to 1,770 s each on 32 vCPUs (AMD EPYC).", "r²SCAN single point with optical matrix elements, in VASP, 6 runs (208 to 220 atoms): 812 to 1,547 s each on 32 vCPUs (AMD EPYC, Intel Xeon).", "PBEsol single point with optical matrix elements, in VASP, 6 runs (208 to 220 atoms): 321 to 987 s each on 32 vCPUs (AMD EPYC, Intel Xeon).", "LDA single point with optical matrix elements, in VASP, 6 runs (208 to 220 atoms): 353 to 1,162 s each on 32 vCPUs (AMD EPYC, Intel Xeon)."]}